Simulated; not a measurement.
{"material": "amorphous Si₆₃Y₃₇ oxide", "nominal_atomic_percent": {"O": 64.48, "Si": 22.38, "Y": 13.14}, "how_its_cells_were_made": "The learned potential PET-MAD-S 1.6 cooled 6 melts of about 101 atoms (starting temperature 3700 to 4200 K) at 80 to 93 K/ps, with its pressure corrected to DFT's, to 45% of their starting temperature, and then to 300 K in a few ps. VASP, in r²SCAN+rVV10 without spin, then relaxed each glass's atoms and volume at 0 K. Springs kept the hot anions from pairing. So fast a quench leaves more disorder than a real glass has, and the composition may really crystallise or unmix.", "cell": "Number 2 of 6. One cell's values scatter about the glass's.", "atoms_in_the_cell": {"O": 62, "Si": 22, "Y": 12}, "structure": {"method": "A learned potential's quench, last relaxed in r²SCAN+rVV10 by our DFT code.", "cubic_cell_side_angstrom": 10.977, "positions_angstrom": {"O": [[0.05, 8.9, 8.18], [1.9, 10.42, 9.41], [1.2, 6.22, 7.93], [5.14, 1.13, 0.05], [6.58, 6.08, 2.49], [2.59, 2.54, 4.18], [6.2, 1.03, 7.22], [8.19, 8.06, 10.57], [4.24, 3.59, 10.88], [0.34, 0.97, 7.92], [8.99, 3.58, 10.63], [5.47, 3.02, 5.09], [10.52, 0.85, 1.9], [8.75, 3.15, 2.62], [1.91, 5.76, 10.61], [3.53, 4.7, 5.68], [8.84, 1.68, 7.33], [6.66, 3.08, 1.11], [4.34, 3.03, 7.55], [2.2, 7.97, 9.57], [0.8, 4.62, 5.89], [3.56, 0.26, 3.17], [6.62, 8.77, 3.2], [2.55, 9.03, 7.29], [1.31, 7.16, 5.35], [7.94, 7.18, 8.04], [4.55, 2.46, 2.34], [8.71, 9.44, 1.79], [0.9, 6.74, 2.51], [1.71, 10.28, 1.17], [7.67, 10.19, 7.22], [5.93, 4.87, 7.03], [0.64, 4.16, 1.5], [2.0, 2.73, 6.49], [2.89, 8.56, 2.74], [9.51, 5.96, 9.92], [0.24, 3.78, 9.21], [10.47, 2.4, 4.63], [7.91, 6.94, 4.64], [9.17, 6.89, 1.83], [5.24, 6.95, 4.58], [3.38, 0.53, 6.84], [3.33, 9.45, 4.96], [9.09, 4.34, 7.93], [10.7, 8.53, 0.35], [10.03, 6.58, 6.25], [3.71, 5.89, 8.71], [10.35, 4.98, 3.64], [1.11, 10.43, 3.85], [7.38, 0.47, 2.47], [0.62, 1.36, 10.65], [5.11, 9.55, 6.83], [6.94, 5.75, 10.14], [6.16, 9.79, 0.84], [7.88, 0.88, 5.01], [2.04, 4.87, 3.74], [2.51, 1.94, 8.98], [8.33, 3.89, 5.0], [7.67, 0.53, 10.43], [9.72, 9.26, 4.98], [2.09, 1.86, 1.64], [5.7, 10.22, 9.25]], "Si": [[2.18, 3.84, 5.15], [1.23, 0.88, 9.19], [9.24, 8.2, 0.85], [3.57, 9.93, 6.47], [0.98, 0.68, 1.18], [6.56, 7.17, 3.7], [3.07, 2.0, 7.43], [8.11, 6.77, 9.59], [6.1, 10.44, 7.72], [2.61, 9.96, 3.54], [1.57, 9.1, 8.56], [5.15, 2.57, 0.79], [9.55, 3.57, 3.99], [9.72, 4.39, 9.43], [7.15, 9.86, 2.14], [2.26, 6.37, 9.16], [0.64, 6.18, 6.41], [6.21, 10.92, 10.64], [4.88, 3.93, 6.23], [0.77, 5.15, 2.72], [7.73, 0.86, 6.61], [3.16, 1.79, 2.9]], "Y": [[1.81, 3.6, 10.81], [6.8, 2.31, 3.64], [10.61, 2.81, 7.04], [5.29, 4.67, 9.18], [10.05, 0.19, 4.0], [3.16, 6.96, 4.24], [10.03, 7.38, 3.96], [8.77, 1.72, 0.76], [1.67, 8.11, 0.86], [7.95, 5.09, 1.22], [9.33, 8.68, 7.02], [7.94, 5.52, 6.4]]}}, "density": {"method": "The volume that VASP's r²SCAN+rVV10 gave after the learned potential's quench.", "known_error": "It was 4% from the measured density (root mean square) in 45 oxide glasses and dense films.", "g_per_cm3": 3.36}, "thermal_conductivity": {"method": "Calculated by the harmonic theory of Allen and Feldman, in r²SCAN+rVV10 without spin, by our plane-wave PAW DFT code. That relaxed the cell's atoms again at its volume, to 0.003 eV/Å, and found its force constants by perturbation theory, at 500 eV and Γ. They were interpolated to 4×4×4 wavevectors, with the long-ranged forces of the Born charges. A mode's diffusivity sums its couplings to the others by the heat flux, and we gave that sum's delta function a Gaussian's standard deviation of 1.4 meV, which is four spacings of the lower half of the modes. The modes have Bose–Einstein statistics, and the structure is frozen at every temperature. Anharmonicity, the long free paths of sound waves, any electrons' heat and a film's interfaces are left out.", "known_error": "It usually reads low, and it failed its check on films. For about 55 bulk oxide glasses at room temperature, it gave a median 0.8 of the measured value, and 0.65 to 1.1 for eight in ten. About a quarter of those were measured as diffusivities, which we multiplied by our own heat capacities. For 19 oxide and nitride films the median was 0.8 too, but that range was 0.5 to 1.6, and it predicted the changes between one laboratory's films no better than assuming none. In–Zn and In–Ga–Zn oxides read 0.45 to 0.75, and no oxide of Hf or Zr could be checked. Other temperatures are nearly unchecked, and the cold values can be much lower still, as Si₃N₄'s was at 100 K.", "at_300_k_w_per_m_k": 0.698, "along_x_y_and_z_at_300_k_w_per_m_k": [0.596, 0.679, 0.82], "by_temperature_w_per_m_k": {"100 K": 0.384, "150 K": 0.509, "200 K": 0.593, "250 K": 0.653, "300 K": 0.698, "400 K": 0.761, "500 K": 0.801, "600 K": 0.828}}, "dielectric_response": {"method": "Perturbation theory in r²SCAN+rVV10 by our DFT code, on a shifted 2×2×2 mesh, with the ions' part from the harmonic modes at Γ. One soft mode can dominate that part in a cell.", "known_error": "These weren't themselves checked against measurements. In 356 oxide cells both constants were a median 2% above those of a method in VASP, whose static constant erred by about 25% against measured oxides. That one was 1.6 to 1.8 times too high for five of nine films with much La or Zr, and only 0.4 to 0.6 of the four highest measured constants, those of Nb₂O₅, SrTa₂O₆, LaLuO₃ and a bismuth borate.", "electronic_dielectric_constant": 2.76, "static_dielectric_constant": 7.83, "mean_born_charges_e": {"O": -1.85, "Si": 3.25, "Y": 3.62}}, "run_times": ["r²SCAN+rVV10 relaxation, perturbation theory with a field and Allen–Feldman sums in our DFT code (96 atoms): 405 s on 16 vCPUs (AMD EPYC)."]}